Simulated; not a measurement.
{"material": "amorphous SiO₂/largely crystalline HfO₂ with an oxide layer of 50% Be and 50% Ga", "family": "dipole layers between amorphous silica and largely crystalline hafnia", "design": {"dopant": "Be", "codopant": "Ga", "share": 50}, "added_cations_1e14_per_cm2": {"Be": 3.63, "Ga": 3.63}, "method": "Learned potentials made this structure. NEP89 quenched the two films, and PET-MAD relaxed them, and then, with every mass set to 25 u, melted the middle of the stack at 5000 K, held it at 3200 K for 4.5 ps, cooled it to 1400 K in 9 ps and then to 100 K, and relaxed it. r²SCAN at 500 eV (PAW, Γ point, dipole correction) then relaxed it for up to 12 steps, towards 0.12 eV/Å. Atoms tagged 0 stayed where the potentials put them, and those tagged 2 moved as one body. The undoped stacks' and crystalline oxides' values were calculated beforehand in the DFT code, with the same PAW files. A threshold shift is the vacuum step of a blank, which is the same stack with a layer of HfO₂, less this stack's.", "check_against_measurements": "This method missed its check: for six elements, differences between mean shifts were 0.32 V off, where 0.25 was allowed and predicting no change gives 0.44. That supports a large change's direction, and not its size. The other quantities are unchecked. No measured shift was compared for Be. No measured shift was compared for Ga.", "limits": "There is no silicon channel, gate metal or fixed charge, and the layer was put at the interface by hand. The potentials have no explicit long-range electrostatics. PET-MAD's energies favour large dipoles more than r²SCAN's do, so it probably exaggerates differences between layers. The slab's free faces can set its gap. The melt's height is fixed by an assumed volume for each oxide, which the added thickness mostly repeats.", "note": "This is one small glass. Its step scatters from glass to glass by 0.6 to 1.2 V, depending on the layer, so only the mean of many is a prediction. A state's shares are as the DFT code divides it among the atoms, and another division would give other shares.", "zero_of_the_shifts": "The blank only adds HfO₂ to HfO₂, which should shift nothing, yet its vacuum step lies 0.26 ± 0.05 V from that of the stack with no layer, for an unknown cause. So the zero of these shifts is unsure by about that much, and those from the blank were mostly more negative than the measured ones.", "threshold_shift_of_all_cells_V": {"mean": 0.03, "standard_error": 0.076, "cells": 126, "mean_from_the_stack_with_no_layer": 0.293}, "r2SCAN": {"vacuum_step_hafnia_less_silica_eV": -1.245, "slab_gap_eV": 3.982, "highest_filled_state_shares": {"O": 0.92, "Si": 0.0, "Hf": 0.01, "Ga": 0.03, "Be": 0.04}, "lowest_empty_state_shares": {"O": 0.55, "Si": 0.02, "Hf": 0.14, "Ga": 0.26, "Be": 0.03}, "threshold_shift_V": 0.477, "largest_force_left_eV_per_angstrom": 0.082, "dopants": {"Be": {"effective_coordination_number": 2.75, "oxygen_bond_angstrom": 1.547, "share_of_its_oxygens_on_Si": 0.5, "share_of_its_oxygens_on_Hf": 0.4}, "Ga": {"effective_coordination_number": 3.97, "oxygen_bond_angstrom": 1.883, "share_of_its_oxygens_on_Si": 0.21, "share_of_its_oxygens_on_Hf": 0.71}}, "Si_O_Si_bridges": 45, "oxygens_on_one_Si": 6, "O_O_bonds": 0}, "structure_from_the_learned_potentials": {"cell_angstrom": [10.5, 10.5, 28.0], "elements": "O Si Si O O Si Si O O Si O O O O O O Si Si O O O O O Si O O O O O Si O O Si Si Si O O O O O Si O Si O O Si O Si O O O O O O Si Si Si O Si O Si O O O O O Si Si Si O O O O O Hf O O O O O Hf O Hf O Hf O O O O Hf O O O O O Hf O Hf Hf O Hf O O Hf Hf O O O O Hf O O Hf O O Hf Hf O Hf Hf O Hf Hf O O O Hf O O O O Hf O Hf O O Hf Hf O O O O O O O O O Ga O Ga O O Be O Ga Be O O Be Be Ga O", "tags": "100010010110110111110011000011111010011100101100100110011100101100100111222212212121221211222221122221211212112212211212111111212112211222111111111111111111111111", "positions_angstrom": [[10.392, 1.19, 9.602], [0.858, 0.258, 6.443], [0.683, 7.931, 6.096], [0.767, 7.976, 7.726], [6.499, 3.439, 11.578], [5.648, 7.048, 6.35], [1.409, 3.101, 6.508], [4.302, 6.411, 12.174], [6.904, 7.275, 5.298], [3.618, 3.039, 10.486], [0.27, 9.609, 11.915], [8.52, 2.298, 7.971], [4.941, 2.253, 9.936], [5.778, 0.497, 11.676], [2.857, 6.079, 7.815], [3.023, 10.331, 11.955], [2.653, 6.48, 12.05], [6.45, 2.831, 10.103], [9.372, 7.358, 11.189], [1.957, 8.96, 10.009], [10.346, 3.455, 6.25], [1.143, 9.414, 5.562], [4.109, 1.376, 15.554], [9.543, 8.97, 11.038], [4.306, 6.373, 5.694], [8.108, 4.556, 6.749], [7.948, 8.412, 7.382], [8.141, 2.042, 5.498], [8.102, 9.596, 11.471], [9.102, 2.18, 9.452], [10.124, 3.476, 9.763], [2.219, 6.161, 10.506], [5.279, 7.123, 11.098], [8.178, 8.204, 5.762], [6.586, 9.813, 10.984], [1.36, 10.481, 7.966], [1.685, 6.778, 5.568], [2.218, 2.225, 10.378], [6.481, 9.53, 9.386], [2.137, 7.924, 12.457], [8.206, 0.493, 6.051], [6.148, 6.028, 7.498], [7.756, 3.87, 12.496], [6.993, 0.261, 7.146], [5.895, 4.861, 15.784], [1.863, 9.294, 11.627], [1.627, 2.932, 8.095], [8.802, 3.104, 6.574], [9.908, 9.21, 9.481], [5.395, 8.51, 7.079], [6.852, 3.969, 9.0], [8.81, 2.85, 13.139], [4.576, 6.888, 9.654], [9.749, 0.4, 6.566], [2.838, 5.842, 6.221], [0.934, 2.471, 9.474], [8.323, 6.229, 10.717], [6.793, 6.646, 11.081], [6.639, 9.308, 7.815], [1.596, 1.596, 5.875], [2.642, 3.882, 13.335], [2.412, 4.269, 5.936], [5.38, 8.71, 11.52], [7.733, 1.787, 10.205], [9.667, 7.594, 5.572], [8.064, 9.692, 5.057], [3.32, 5.89, 9.337], [0.899, 9.18, 8.817], [7.376, 5.182, 8.067], [8.354, 5.996, 9.097], [3.53, 3.419, 12.053], [3.718, 4.348, 9.545], [4.598, 6.579, 21.132], [4.267, 8.328, 22.943], [3.119, 10.079, 22.517], [7.076, 4.829, 22.897], [8.608, 5.059, 18.715], [9.52, 8.332, 22.94], [7.119, 10.082, 20.937], [1.401, 3.076, 13.951], [0.455, 1.329, 21.411], [6.201, 6.749, 17.42], [5.712, 4.828, 21.418], [5.964, 8.414, 19.323], [3.122, 3.078, 22.515], [1.824, 4.834, 22.893], [3.187, 1.386, 18.854], [7.125, 6.573, 20.935], [3.889, 3.876, 14.45], [7.364, 10.105, 18.848], [4.595, 3.079, 21.124], [4.593, 10.081, 21.132], [9.846, 6.582, 21.127], [1.823, 1.329, 22.883], [9.52, 4.834, 22.943], [2.141, 10.061, 18.771], [0.787, 8.325, 19.256], [8.375, 6.579, 22.52], [5.71, 1.331, 21.422], [9.518, 1.325, 22.939], [8.373, 3.08, 22.525], [8.545, 8.442, 19.324], [1.87, 3.083, 20.931], [2.125, 3.198, 18.804], [4.938, 4.951, 17.598], [7.125, 3.079, 20.939], [3.262, 8.362, 19.042], [9.846, 3.083, 21.135], [0.713, 1.318, 19.229], [9.938, 1.399, 17.598], [9.839, 10.079, 21.122], [7.078, 8.328, 22.889], [10.142, 4.831, 17.355], [1.87, 10.076, 20.93], [1.874, 6.578, 20.93], [7.528, 3.208, 18.833], [7.52, 6.747, 18.896], [4.264, 1.333, 22.943], [7.992, 8.605, 15.816], [3.122, 6.578, 22.518], [3.588, 3.269, 17.078], [4.695, 1.452, 17.555], [2.161, 6.541, 18.76], [2.098, 5.384, 13.073], [0.752, 4.79, 19.284], [0.777, 9.995, 17.247], [0.46, 4.833, 21.416], [3.326, 4.828, 19.029], [1.826, 8.331, 22.887], [10.155, 1.456, 15.488], [6.805, 4.521, 13.658], [8.373, 10.078, 22.519], [7.076, 1.333, 22.898], [4.786, 8.279, 17.676], [5.842, 0.976, 19.191], [4.266, 4.825, 22.938], [0.459, 8.332, 21.412], [5.708, 8.33, 21.419], [8.887, 7.316, 17.101], [6.032, 2.988, 17.569], [6.103, 4.905, 19.281], [8.832, 10.085, 17.354], [2.126, 10.148, 14.748], [3.655, 9.998, 17.116], [0.903, 6.37, 17.25], [8.624, 4.955, 11.654], [8.436, 1.36, 19.102], [10.084, 3.014, 14.445], [9.494, 9.248, 14.813], [7.616, 5.412, 15.1], [8.834, 3.045, 17.326], [6.365, 9.545, 16.95], [3.224, 0.089, 15.616], [0.842, 3.165, 17.26], [9.972, 8.598, 18.004], [5.411, 4.384, 14.433], [9.352, 4.672, 15.36], [7.404, 7.148, 14.706], [3.616, 2.82, 15.579], [4.489, 10.206, 11.889], [0.435, 10.254, 15.168], [3.698, 6.599, 17.256]]}, "structure_after_r2SCAN": {"cell_angstrom": [10.5, 10.5, 28.0], "elements": "O Si Si O O Si Si O O Si O O O O O O Si Si O O O O O Si O O O O O Si O O Si Si Si O O O O O Si O Si O O Si O Si O O O O O O Si Si Si O Si O Si O O O O O Si Si Si O O O O O Hf O O O O O Hf O Hf O Hf O O O O Hf O O O O O Hf O Hf Hf O Hf O O Hf Hf O O O O Hf O O Hf O O Hf Hf O Hf Hf O Hf Hf O O O Hf O O O O Hf O Hf O O Hf Hf O O O O O O O O O Ga O Ga O O Be O Ga Be O O Be Be Ga O", "tags": "100010010110110111110011000011111010011100101100100110011100101100100111222212212121221211222221122221211212112212211212111111212112211222111111111111111111111111", "positions_angstrom": [[10.426, 1.28, 9.648], [0.858, 0.258, 6.443], [0.683, 7.931, 6.096], [0.767, 7.976, 7.726], [6.633, 3.556, 11.731], [5.648, 7.048, 6.35], [1.409, 3.101, 6.508], [4.312, 6.476, 12.151], [6.904, 7.275, 5.298], [3.642, 3.174, 10.639], [0.266, 9.664, 11.892], [8.52, 2.298, 7.971], [4.982, 2.401, 10.127], [5.776, 0.548, 11.687], [2.857, 6.079, 7.815], [3.006, 10.409, 11.934], [2.663, 6.566, 12.064], [6.507, 2.948, 10.246], [9.355, 7.451, 11.147], [1.954, 8.975, 10.012], [10.346, 3.455, 6.25], [1.143, 9.414, 5.562], [4.398, 1.77, 15.844], [9.538, 9.055, 11.009], [4.306, 6.373, 5.694], [8.108, 4.556, 6.749], [7.948, 8.412, 7.382], [8.141, 2.042, 5.498], [8.104, 9.693, 11.438], [9.122, 2.254, 9.454], [10.122, 3.574, 9.722], [2.198, 6.251, 10.524], [5.28, 7.19, 11.07], [8.178, 8.204, 5.762], [6.576, 9.869, 10.98], [1.36, 10.481, 7.966], [1.685, 6.778, 5.568], [2.211, 2.427, 10.465], [6.473, 9.556, 9.386], [2.162, 8.016, 12.478], [8.206, 0.493, 6.051], [6.148, 6.028, 7.498], [7.852, 4.094, 12.663], [6.993, 0.261, 7.146], [6.037, 5.199, 15.965], [1.857, 9.356, 11.615], [1.627, 2.932, 8.095], [8.802, 3.104, 6.574], [9.903, 9.286, 9.452], [5.395, 8.51, 7.079], [6.852, 3.969, 9.0], [8.914, 3.166, 13.43], [4.542, 7.004, 9.637], [9.749, 0.4, 6.566], [2.838, 5.842, 6.221], [0.947, 2.575, 9.508], [8.333, 6.295, 10.692], [6.788, 6.691, 11.034], [6.639, 9.308, 7.815], [1.596, 1.596, 5.875], [2.753, 4.052, 13.515], [2.412, 4.269, 5.936], [5.386, 8.763, 11.53], [7.781, 1.896, 10.275], [9.667, 7.594, 5.572], [8.064, 9.692, 5.057], [3.304, 5.971, 9.355], [0.899, 9.18, 8.817], [7.376, 5.182, 8.067], [8.358, 6.01, 9.084], [3.578, 3.496, 12.222], [3.756, 4.462, 9.669], [4.864, 6.976, 21.442], [4.534, 8.725, 23.253], [3.385, 10.475, 22.827], [7.342, 5.226, 23.207], [8.86, 5.445, 19.042], [9.787, 8.728, 23.25], [7.385, 10.479, 21.248], [1.534, 3.285, 14.215], [0.721, 1.726, 21.721], [6.444, 7.094, 17.701], [5.978, 5.225, 21.729], [6.214, 8.785, 19.624], [3.388, 3.475, 22.825], [2.09, 5.231, 23.203], [3.442, 1.813, 19.162], [7.391, 6.97, 21.246], [4.032, 4.178, 14.599], [7.615, 10.482, 19.152], [4.861, 3.476, 21.434], [4.86, 10.478, 21.443], [10.112, 6.979, 21.438], [2.089, 1.726, 23.193], [9.786, 5.231, 23.254], [2.409, 10.475, 19.086], [1.044, 8.721, 19.56], [8.641, 6.976, 22.83], [5.976, 1.728, 21.732], [9.784, 1.721, 23.249], [8.639, 3.477, 22.836], [8.791, 8.83, 19.652], [2.136, 3.48, 21.241], [2.358, 3.606, 19.097], [5.178, 5.349, 17.876], [7.391, 3.476, 21.249], [3.516, 8.769, 19.346], [10.112, 3.48, 21.445], [0.968, 1.72, 19.54], [10.172, 1.792, 17.918], [10.106, 10.476, 21.432], [7.345, 8.725, 23.199], [10.36, 5.226, 17.643], [2.136, 10.473, 21.24], [2.14, 6.975, 21.241], [7.768, 3.606, 19.149], [7.76, 7.124, 19.2], [4.53, 1.73, 23.253], [8.274, 8.925, 16.114], [3.388, 6.975, 22.828], [3.82, 3.681, 17.324], [4.939, 1.881, 17.858], [2.41, 6.94, 19.051], [2.14, 5.501, 13.131], [1.001, 5.189, 19.584], [1.054, 10.413, 17.563], [0.727, 5.23, 21.726], [3.584, 5.22, 19.307], [2.092, 8.728, 23.198], [10.332, 1.795, 15.804], [6.924, 4.872, 13.782], [8.639, 10.475, 22.829], [7.342, 1.73, 23.208], [5.038, 8.669, 17.98], [6.093, 1.37, 19.477], [4.532, 5.221, 23.248], [0.725, 8.729, 21.722], [5.974, 8.727, 21.729], [9.138, 7.668, 17.447], [6.277, 3.413, 17.874], [6.351, 5.307, 19.586], [9.098, 10.45, 17.674], [2.413, 10.554, 15.062], [3.927, 10.416, 17.436], [1.151, 6.742, 17.551], [8.692, 5.077, 11.681], [8.678, 1.744, 19.402], [10.218, 3.324, 14.728], [9.839, 9.534, 15.187], [7.782, 5.701, 15.284], [9.064, 3.438, 17.645], [6.654, 9.869, 17.252], [3.516, 0.488, 15.93], [1.065, 3.56, 17.562], [10.213, 8.98, 18.33], [5.541, 4.737, 14.605], [9.521, 4.982, 15.624], [7.694, 7.466, 15.0], [3.873, 3.208, 15.835], [4.474, 10.275, 11.884], [0.727, 10.626, 15.538], [3.936, 7.008, 17.56]]}, "run_times": ["melt and quench of 2 cells with the learned potential PET-MAD, 64 runs (162 atoms): 2,162 to 5,181 s each on 4 vCPUs (AMD EPYC, Intel Xeon).", "r²SCAN relaxation, 127 runs (162 atoms): 99 to 544 s each on 16 vCPUs (AMD EPYC, Intel Xeon).", "HSE06 single point, 4 runs (162 atoms): 390 to 727 s each on 16 vCPUs (AMD EPYC, Intel Xeon)."]}